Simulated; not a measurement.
{"formula": "TbPO4", "space_group": "I4_1/amd", "property": "the electronic and static permittivities, Born charges and optical vibrations at Γ", "method": {"name": "the dielectric response, starting from the crystal as relaxed in HSE06", "program": "our DFT code", "run_in": "HSE06", "as_run": ["Our DFT code calculated the response to a field and the vibrations at Γ by perturbation theory in HSE06, for the relaxed crystal."], "by_quantity": ["birefringence: HSE06, of the electrons alone, at long wavelengths; in size", "refractive index: HSE06, of the electrons alone, at long wavelengths"], "in_general": "Perturbation theory gives the electronic permittivity and, except in most magnets, the Born charges. Where it can't take the ground state's functional, another stands in. Harmonic vibrations give the ions' part. Against measurements, r²SCAN's electronic permittivity was typically 5% off (HSE06's 2%), at worst 31% high or 66% low, and the top frequency 3%. Across 120 crystals, r²SCAN's static permittivity was typically 4% off below 20, and 21% above. Our DFT code gives the electrons' response and force constants. A repeat uses VASP. Our own scripts take slopes where runs give only forces or Berry phases, impose symmetry and sum rules, find the modes, and apply Gonze and Lee's formulas.", "caveats": ["Our PAW files hold the 4f electrons of Tb in the core, as those of a trivalent ion, so its 4f moments and levels are left out unless a method treats that shell by name."]}, "notes": ["Our DFT code calculated the response to a field and the vibrations at Γ by perturbation theory in HSE06, for the relaxed crystal."], "structure": {"origin_choice": 2, "cell": {"a": 6.943, "c": 6.032}, "sites": [["Tb", "4a", 0, 0.75, 0.125], ["P", "4b", 0, 0.25, 0.375], ["O", "16h", 0, 0.0766, 0.2162]], "relaxed_in": "HSE06", "starting_structure": "a measured one from the Crystallography Open Database"}, "values": {"electronic_permittivity": 3.02, "static_permittivity": 8.5, "refractive_index": 1.739, "birefringence": 0.101, "lowest_optical_vibration_at_Γ_in_cm⁻¹": 124, "highest_vibration_at_Γ_without_the_longitudinal_shift_in_cm⁻¹": 1071, "highest_vibration_at_Γ_with_the_longitudinal_shift_in_cm⁻¹": 1200}, "notes_on_the_results": {"notes": ["Electronic permittivity ε∞, with the ions held: 2.90 in the plane of a and b and 3.26 along c, with a mean of 3.02. Well below the gap and above the vibrations, the mean gives a refractive index of 1.739, and the birefringence is 0.101, with the higher index for a field along c.", "Born charges in e, as means over directions: Tb +3.94, P +3.72 (principal values +3.38, +3.38 and +4.41), O −1.92 (principal values −2.90, −1.81 and −1.04).", "Static permittivity, with the ions free and the cell held: 8.17 in the plane of a and b and 9.09 along c, with a mean of 8.48. Of the 5.46 that the ions add to the mean, 2.72 comes from the vibration at 193 cm⁻¹ (kinetic energy 47% O, 36% Tb and 17% P), 1.57 from that at 269 cm⁻¹ (54% O, 36% Tb and 10% P) and 0.49 from that at 1003 cm⁻¹ (58% O and 42% P). The polar vibrations' mean frequency, weighted by what each adds and taken over inverse squares, is 236 cm⁻¹.", "Optical vibrations at Γ, without the longitudinal shift, run from 124 to 1071 cm⁻¹, and number 33. The lowest one's kinetic energy is 100% O, and the highest one's 54% O and 45% P. With the field that a long polar wave brings, the highest frequency in any direction is 1200 cm⁻¹."]}, "run_times": {"this_calculation": ["Our DFT code, HSE06 DFPT Γ-point phonons with their ground state (12 atoms, 4×4×4 k-mesh): 8.2 min on 16 vCPUs (AMD EPYC).", "Our DFT code, HSE06 single point (12 atoms, 3×3×3 k-mesh): 18 s on 16 vCPUs (AMD EPYC).", "Our DFT code, HSE06 DFPT permittivity and Born charges with their ground state (12 atoms, 3×3×3 k-mesh, 4×4×4 k-mesh for the field's response in a reduced basis, 2×2×2 k-mesh for the exact exchange in that response): 10 min on 16 vCPUs (AMD EPYC).", "Together these used 4.9 vCPU-hours."]}}